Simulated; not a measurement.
{"formula": "LaAgAuSi2", "space_group": "I-4m2", "property": "plasma frequency and Fermi velocity", "method": {"name": "r²SCAN", "program": "The DFT code and BoltzTraP2 26.3.1", "known_error": "In our tests on 28 metals, its plasma frequencies missed the measured ones by 13% in the median and were mostly too high, most of all in the magnets Fe and FeSn, at 1.7 and 2.6 times the measured."}, "notes": ["BoltzTraP2 interpolated the bands from 180 irreducible k-points. The sums over the Fermi surface are at 300 K, without spin–orbit coupling. The plasma frequency is Drude's, unscreened. All electrons are taken to have one mean free path λ, which isn't calculated. Correlations that make electrons heavier are left out."], "structure": {"cell": {"a": 4.332, "c": 10.448}, "sites": [["La", "2a", 0, 0, 0], ["Ag", "2c", 0, 0.5, 0.25], ["Au", "2d", 0, 0.5, 0.75], ["Si", "4e", 0, 0, 0.3874]], "relaxed_in": "r²SCAN", "starting_structure": "a calculated one from the Open Quantum Materials Database"}, "values": {"plasma_frequency_eV": 4.53, "rms_fermi_velocity_1e5_m_per_s": 7.63, "resistivity_times_mean_free_path_1e-16_ohm_m2": 19.0, "lowest_plasma_frequency_eV": 4.41, "highest_plasma_frequency_eV": 4.59, "resistivity_times_mean_free_path_along_best_axis_1e-16_ohm_m2": 17.5, "resistivity_times_mean_free_path_along_worst_axis_1e-16_ohm_m2": 19.8}, "ground_state": {"method": "r²SCAN", "program": "dft", "energy_above_hull_meV_per_atom": 0, "magnetic_order": "none"}, "notes_on_the_results": {"notes": ["The plasma frequency is 4.59 eV in the ab plane and 4.41 along c, with a root mean square of 4.53. On their own k-mesh, these sums have 0.26 states per eV and atom at the Fermi level.", "The resistivity times λ is 19.8 × 10⁻¹⁶ Ω m² in the ab plane and 17.5 along c, with a harmonic mean of 19.0."]}, "run_times": {"this_property": ["r²SCAN single point with band energies, 3 runs (5 atoms, 512 k-points): from 14 s (bands at 89 k-points) to 33 s (bands at 320 k-points) on 4 vCPUs (AMD EPYC), summing to 69 s.", "BoltzTraP2, band interpolation and Boltzmann transport, 2 runs (5 atoms, 3 bands): 8 s (89 irreducible k-points) and 10 s (180 irreducible k-points) on 4 vCPUs (AMD EPYC).", "Together these used 5.8 vCPU-minutes."]}}